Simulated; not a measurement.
{"formula": "ZnBe3Se4", "space_group": "P-43m", "property": "point defect", "of": {"defect": "Li on Zn's site"}, "method": {"name": "HSE06 supercell at one k-point, with the atoms held where r²SCAN left them after a search in PBEsol, and corrected for its size", "program": "VASP 6.6.1, with our DFT code for the band gap and the permittivities, and pydefect 0.10.1 for the correction", "known_error": "Only two deep acceptors' levels were checked, which were 0.06 and 0.13 eV deeper than measured; it binds localised holes less deeply than our study in r²SCAN, by up to 2 eV in the widest gaps."}, "notes": ["Charges from +1 to −1 were calculated, in a supercell of 64 atoms whose images lie 10.6 Å apart. There, at one mean-value k-point, away from Γ, VASP relaxed nine defect structures with PBEsol, and then, with r²SCAN, the best at each charge that the defect held. A relaxation stops, often at its first step in the second functional, once it is predicted to gain under 4 meV more in the first or 8 meV in the second, and that gain is counted. One that runs out of steps may have up to 50 meV left. The size correction (after Kumagai and Oba) uses a static permittivity of 8.1.", "The remaining notes are on the crystal's structure and ground state.", "The gap in r²SCAN is typically 20 to 30% too narrow, by our tests."], "caution": "Some of these results are doubtful; see the notes after them.", "structure": {"cell": {"a": 5.293}, "sites": [["Zn", "1a", 0, 0, 0], ["Be", "3c", 0, 0.5, 0.5], ["Se", "4e", 0.2618, 0.2618, 0.2618]], "relaxed_in": "r²SCAN", "starting_structure": "a calculated one, made by putting other elements into a structure from the Materials Project or the Crystallography Open Database and relaxing it with the learned potential PET-OMat"}, "values": {"stable_charges": null, "transition_levels": null}, "ground_state": {"method": "r²SCAN", "program": "our DFT code", "energy_above_hull_meV_per_atom": 25, "magnetic_order": "none"}, "notes_on_the_results": {"notes": ["VASP then ran HSE06 on two of the defect's structures and on the perfect cell, with the atoms held. Those are the states that were stable in r²SCAN or might become so, and the hybrid hasn't tested any other charge. The valence-band top is the perfect cell's highest level, moved by r²SCAN's step from its k-point to the true top, and the gap of 3.6 eV is HSE06's by our DFT code.", "Its levels in HSE06 aren't settled, since not every run finished soundly.", "Counting from the valence-band top, the study from r²SCAN's energies, in the same gap, has (0/−1) at 0.21 eV. That study's energy at a charge of 0 isn't plain r²SCAN's, whose self-interaction tends to spread a carrier. The trapped hole's energy is taken from its orbital, as calculated in the same structure without that carrier.", "These further numbers aren't settled. HSE06 has only a state at a charge of −1, and so no level."]}, "run_times": {"this_property": ["Our DFT code, r²SCAN single point (8 atoms, 54 k-points): 6 s on 4 vCPUs (AMD EPYC).", "Our DFT code, HSE06 single point (8 atoms, 32 k-points): 10 s on 16 vCPUs (AMD EPYC).", "Our DFT code, r²SCAN single point with band energies (8 atoms, 128 k-points, bands at 4 k-points): 9 s on 4 vCPUs (AMD EPYC).", "Our DFT code, r²SCAN DFPT Γ-point phonons, permittivity and Born charges with their ground state (8 atoms, 54 k-points, further k-points of its own for the field's response): 44 s on 4 vCPUs (AMD EPYC).", "pydefect, finite-size charge corrections, 12 runs: 2 to 5 s each on 4 vCPUs, summing to 38 s.", "Its runs, timed or not, include those on the perfect crystal, and the semilocal search for the defect's structures."]}}